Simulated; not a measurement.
{"formula": "BaSr3Cl8", "space_group": "I4/mmm", "property": "effective masses", "method": {"name": "r²SCAN+rVV10 without spin–orbit coupling or phonons, as the bare bands' conductivity masses, averaged over each edge's carriers at 300 K", "program": "The DFT code and BoltzTraP2 26.3.1", "known_error": "In our tests against HSE06 with spin–orbit coupling, r²SCAN's mean masses were 8% off for the electrons of 12 semiconductors and 13% off for the holes of nine, which were mostly too light."}, "notes": ["A carrier's mass is the harmonic mean over directions.", "The distance to the next band is the least at one k-point, among the states within 0.1 eV of the edge.", "Coordinates of k are in the reciprocal axes of the conventional cell.", "The remaining notes are on the crystal's structure and ground state.", "The gap of a halide in r²SCAN+rVV10 is typically 25 to 35% too narrow, by our tests."], "caution": "Some of these results are doubtful; see the notes after them.", "values": {"electron_mass_mₑ": 0.73, "electron_masses_by_direction_mₑ": {"in the ab plane": 0.74, "along c": 0.72}, "electron_density_of_states_mass_mₑ": 0.83, "effective_density_of_conduction_states_at_300_K_per_cm3": 1.9e+19, "conduction_bottom_at": "zone-boundary point k = (0, 0, 1)", "distance_to_the_next_conduction_band_eV": 0.17, "hole_mass_mₑ": 1.2, "hole_masses_by_direction_mₑ": {"in the ab plane": 1.2, "along c": 1.2}, "hole_density_of_states_mass_mₑ": 3.9, "effective_density_of_valence_states_at_300_K_per_cm3": 1.9e+20, "valence_top_at": "Γ", "distance_to_the_next_valence_band_eV": 0.0}, "structure": {"cell": {"a": 7.039, "c": 14.068}, "sites": [["Ba", "2a", 0, 0, 0], ["Sr", "2b", 0, 0, 0.5], ["Sr", "4d", 0, 0.5, 0.25], ["Cl", "16m", 0.2443, 0.2443, 0.3724]], "relaxed_in": "r²SCAN+rVV10", "starting_structure": "a calculated one from the Alexandria database"}, "ground_state": {"method": "r²SCAN+rVV10", "program": "dft", "energy_above_hull_meV_per_atom": 18, "magnetic_order": "none"}, "notes_on_the_results": {"notes": ["The valence band comes within 0.02 eV of its top at the zone-boundary point k = (0, 0, 1) too.", "HSE06 puts the conduction bottom at Γ, so the electrons' masses may differ from these."]}, "run_times": {"this_property": ["r²SCAN+rVV10 single point with band energies (12 atoms, 32 k-points, bands at 20 k-points): 13 s on 4 vCPUs (Intel Xeon).", "r²SCAN+rVV10 single point with band energies, 5 runs (12 atoms, 32 k-points): from 11 s (bands at 246 k-points) to 25 s (bands at 320 k-points) on 16 vCPUs (Intel Xeon), summing to 76 s.", "BoltzTraP2, band interpolation and Boltzmann transport (12 atoms, 12 bands, 598 irreducible k-points): 11 s on 4 vCPUs (Intel Xeon).", "Together these used 22 vCPU-minutes."]}}